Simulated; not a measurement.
{"formula": "RaW(PO4)2", "space_group": "C2/m", "property": "relaxed structure and formation energy", "method": {"name": "r²SCAN+U (U = 3 eV on W)", "program": "dft", "known_error": "On oxides and halides with a U in our tests, it missed measured formation enthalpies by 0.03 eV per atom and volumes by 1% on average."}, "notes": ["The values with spin–orbit coupling rest on a further run, with no atom moved and the spins started along c. All the others leave it out.", "The hull is built from a list of measured and predicted phases of these elements, in the same method. Most of those were relaxed by a learned potential and then loosely by DFT, which in a few left the potential's cell as it was.", "The energies of the metals with a U, and of O₂, F₂ and Cl₂, each have a shift that is fitted to measured formation enthalpies.", "A label such as O1 counts that element's sites, in the structure's order.", "The formation energy is relative to bcc Ra, W's fitted energy, black P (measured enthalpies usually start from red P or else from white P, which lies higher) and O₂'s fitted energy.", "Our list of phases has no other structure of this formula, so none was compared.", "Nearly all the compounds of Ra from which the hull is built are copies of like elements' compounds, so a missing competing phase is likelier than usual.", "Radium has no stable isotope, so this crystal is radioactive.", "Its gap is called direct or indirect in the zone of the magnetic cell, which is twice as large as the crystal's primitive cell and folds its bands.", "The formation energy isn't corrected for spin–orbit coupling.", "The gap in r²SCAN+U may be too narrow, but a U on Mo or W can also open a gap in a crystal that is really a metal.", "The magnetic orders were compared without spin–orbit coupling, which is strong on W, and can change which is lowest.", "r²SCAN+U can choose the wrong magnetic order, or give one to a crystal that really has none."], "caution": "Some of these results are doubtful; see the notes after them.", "structure": {"cell": {"a": 8.278, "b": 5.329, "c": 8.038, "beta": 95.18}, "sites": [["Ra", "2a", 0, 0, 0], ["W", "2c", 0, 0, 0.5], ["P", "4i", 0.3718, 0, 0.7057], ["O", "4i", 0.2362, 0, 0.5611], ["O", "4i", 0.3159, 0, 0.8798], ["O", "8j", 0.0237, 0.2629, 0.3156]], "relaxed_in": "r²SCAN+U (U = 3 eV on W)", "before_relaxation": {"source": "a guess, made by putting other elements into a structure that a learned potential had relaxed, and scaling its cell", "space_group": "C2/m", "cell": {"a": 8.198, "b": 5.225, "c": 7.852, "beta": 94.21}, "sites": [["Ra", "2a", 0, 0, 0], ["W", "2c", 0, 0, 0.5], ["P", "4i", 0.3663, 0, 0.7019], ["O", "4i", 0.2261, 0, 0.5575], ["O", "4i", 0.3129, 0, 0.8843], ["O", "8j", 0.0272, 0.256, 0.3206]]}}, "values": {"formation_energy_eV_per_atom": -2.669, "energy_above_hull_meV_per_atom": 0, "band_gap_eV": 1.97, "gap_is_direct": true, "least_direct_gap_eV": 1.97, "density_g_per_cm3": 5.64, "volume_Å3_per_atom": 14.71, "magnetic_order": "antiferromagnetic", "kind_of_order_is_decided_in_this_method": true, "net_moment_μB_per_formula_unit": 0.0, "band_gap_with_spin_orbit_eV": 2.01, "dimensions_of_bonding": 3, "is_polar": false, "nearest_neighbours_Å": {"P–O": 1.51, "W–O": 1.97, "Ra–O": 2.87}, "neighbours": {"Ra": "10 O (2 at 2.87, 4 at 2.89 and 4 at 3.18 Å)", "W": "6 O (2 at 1.97 and 4 at 2.06 Å) [WO₆ octahedron, angles 86 to 94°]", "P": "4 O (1 at 1.51, 1 at 1.54 and 2 at 1.55 Å)", "O1": "1 P at 1.54 Å and 1 W at 1.97 Å (P–O–W 146°)", "O2": "1 P at 1.51 Å and 3 Ra (1 at 2.87 and 2 at 3.18 Å)", "O3": "1 P at 1.55 Å, 1 W at 2.06 Å (P–O–W 136°) and 1 Ra at 2.89 Å"}, "lowest_mixture_of_other_formulas": [{"formula": "Ra2P2O7", "space_group": "Pnma", "share_of_atoms": 0.458, "formation_energy_eV_per_atom": -3.057, "structure_is_by_analogy": true}, {"formula": "WO(PO4)", "space_group": "P2_12_12_1", "share_of_atoms": 0.389, "formation_energy_eV_per_atom": -2.329, "structure_is_from": "the Materials Project"}, {"formula": "WP2O7", "space_group": "P2_1", "share_of_atoms": 0.139, "formation_energy_eV_per_atom": -2.334, "structure_is_from": "the Materials Project"}, {"formula": "W", "share_of_atoms": 0.014}], "energy_above_that_mixture_meV_per_atom": -38}, "notes_on_the_results": {"notes": ["DFT reaches this structure both by itself and after a learned potential has taken the relaxation's first steps. No distortion of lower symmetry was looked for, except any that an order of spins or orbitals brings, so the crystal may be unstable against one.", "Through its 10 O, Ra shares edges with 6 Ra, 2 W and 4 P, and corners with 2 P. Through its 6 O, W shares edges with 2 Ra, and corners with 6 P. Through its 4 O, P shares edges with 2 Ra, and corners with 1 Ra and 3 W.", "The lowest calculated mixture of competing phases rests on the fitted energy of W, with which that metal's compounds are usually off by 0.1 eV for each of its atoms, and seldom by over 0.3. Alloys and other metal-rich compounds of W are left out in r²SCAN+U, and one of them might lower the mixture.", "Occupations of the d shells' natural orbitals, out of 1 for each spin, with U = 3 eV on W: W, majority 0.98 × 2, 0.32, 0.29, 0.22 and minority 0.30, 0.28, 0.17, 0.14, 0.12.", "The electrons with a U may settle in several states, and this is the lowest that a search found in this cell."]}, "run_times": {"relaxation_and_ground_state": ["The learned potential PET-MAD, first guess at the structure, which DFT may not use (12 atoms): 14 s on 4 vCPUs (Intel Xeon).", "r²SCAN+U single point, 13 runs: from 12 s (12 atoms, 48 k-points, light settings) to 57 s (24 atoms, 16 k-points, spin-polarised, light settings) on 4 vCPUs (Intel Xeon), summing to 8.1 min.", "r²SCAN+U single point, 5 runs (spin-polarised): from 12 s (12 atoms, 240 k-points) to 2.5 min (24 atoms, 120 k-points) on 16 vCPUs, summing to 4.0 min.", "r²SCAN+U search for the lowest filling of the orbitals, 3 runs (spin-polarised, light settings): from 32 s (24 atoms, 12 k-points) to 1.8 min (12 atoms, 18 k-points) on 4 vCPUs (Intel Xeon), summing to 4.1 min.", "r²SCAN+U relaxation, 2 runs (12 atoms, 48 k-points, spin-polarised): 59 s (7 steps) and 90 s (11 steps) on 16 vCPUs (Intel Xeon).", "r²SCAN+U single point with band energies, 3 runs (24 atoms, spin-polarised): from 31 s (16 k-points, bands at 12 k-points) to 3.3 min (120 k-points, bands at 147 k-points) on 16 vCPUs (Intel Xeon), summing to 5.9 min.", "r²SCAN+U+SOC single point with band energies (24 atoms, 16 k-points, bands at 12 k-points): 4.5 min on 16 vCPUs (Intel Xeon).", "Together these used 5.3 vCPU-hours."]}}